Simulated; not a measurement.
{"material": "amorphous Ge₂₂As₁₄Se₅₃Te₁₁", "family": "selector and phase-change alloys", "design": {"base": "Se", "second": "Ge", "second_percent": 22, "third": "As", "third_percent": 14, "fourth": "Te", "fourth_percent": 11}, "nominal_atomic_percent": {"As": 14.0, "Ge": 22.0, "Se": 53.0, "Te": 11.0}, "method": "One cell of this glass, which learned potentials quenched from the melt and DFT then relaxed. One cell's values scatter about the glass's. The melts were cooled under a load, which was chosen to bring six trial glasses near their measured densities. So fast a quench leaves more disorder than a real glass has, and the composition may really crystallise or unmix. VASP then calculated the cells in r²SCAN+rVV10 at one k-point, without spin. A cell counts as relaxed if no force is over 0.15 eV/Å. A learned potential proposes how the ions follow a strain or a field, and directions in which it slides are pinned. That can leave one cell's modulus a fifth too high. The moduli are Voigt's averages, an upper bound. Neighbours are counted within 0.4 Å of the sum of their covalent radii but not across four-membered rings, and their means are over the atoms. The mean bond length averages each kind of bond's median. The formation energy is from the elements' crystals and molecules, whose runs had their own cutoff and k-meshes, with no correction. The electrons' responses are plain r²SCAN's. The spectrum is of independent electrons on a finer mesh, with the empty bands raised by HSE06's shift. Tauc's line is fitted where α is 100,000 to 400,000 per cm. The index is at 1550 nm, from that spectrum alone. The index leaves out the defects' absorption, below the Tauc gap or under 0.25 eV in r²SCAN. A nearly gapless cell's index can be a fifth from the others'.", "check_against_measurements": {"summary": "Against measurements on chalcogenide films and glasses, this method's mean error, and its root-mean-square error in a change, were: density 3% low and 4% (32 cases, and 1 with no value); Young's modulus 14% low and 20% (32 cases); index 7% high and 11% (18 cases); dielectric constant κ 4% high and 24% (8 cases, and 2 with no value); Tauc gap 22% low and 29% (27 cases). Over amorphous materials of all sorts, they were 1% high and 2% for 50 bond lengths, and 1% high and 13% for 53 coordination numbers. Between like materials the Tauc gap did no better than predicting no change. There were too few cases to judge dielectric constant κ. No formation energy or thermal conductivity was compared.", "properties": {"density": {"bar": "met", "least_change_taken_as_resolved": "10%"}, "Young's modulus": {"bar": "missed, with an error in a change of 20%, against a bar of 13% and 44% for predicting no change", "least_change_taken_as_resolved": "22%"}, "refractive index": {"bar": "missed, with an error in a change of 11%, against a bar of 3.5% and 22% for predicting no change", "least_change_taken_as_resolved": "13%"}, "mean bond length": {"bar": "missed, with an error in a change of 2.7% among films, against a bar of 2% and 22% for predicting no change", "least_change_taken_as_resolved": "4%"}, "mean coordination number": {"bar": "missed, with an error in a change of 13% (15% among films), against a bar of 10% and 69% for predicting no change", "least_change_taken_as_resolved": "17%"}}, "failed": {"Tauc gap, between like materials": "an error in a change of 29%, against a bar of 9% and 24% for predicting no change"}}, "atoms_in_the_cell": {"As": 14, "Ge": 22, "Se": 53, "Te": 11}, "density_g_per_cm3": 4.357, "youngs_modulus_gpa": 16.499, "mean_coordination": 2.6, "mean_bond_length_angstrom": 2.436, "formation_energy_ev_per_atom": -0.114, "refractive_index": 2.714, "tauc_gap_ev": 1.482, "bulk_modulus_gpa": 12.014, "shear_modulus_gpa": 6.49, "hse06_gap_between_levels_at_gamma_ev": 1.347, "failures": ["It gave no response to a field. The electrons didn't reach self-consistency."], "structure_from_the_learned_potential": {"cubic_cell_side_angstrom": 14.497, "positions_angstrom": {"As": [[0.631, 13.556, 3.508], [9.256, 9.373, 7.359], [1.99, 10.098, 3.041], [2.173, 1.92, 8.249], [11.296, 8.923, 2.856], [13.18, 5.519, 13.733], [1.245, 3.048, 2.82], [0.646, 10.841, 4.939], [12.799, 13.755, 0.662], [6.616, 5.486, 10.394], [4.179, 4.237, 4.216], [7.077, 11.993, 5.624], [4.589, 0.3, 5.525], [9.458, 11.869, 14.042]], "Ge": [[4.644, 13.242, 12.177], [7.355, 14.204, 2.736], [5.864, 5.479, 2.886], [9.973, 7.234, 0.559], [9.282, 11.158, 10.397], [10.825, 0.723, 1.121], [8.056, 6.77, 5.385], [0.692, 8.17, 0.262], [2.244, 1.454, 12.062], [7.273, 6.097, 14.033], [11.401, 0.163, 6.899], [8.138, 14.017, 13.623], [14.443, 5.41, 8.705], [0.424, 4.694, 12.152], [2.873, 10.266, 12.889], [7.638, 7.895, 8.513], [14.049, 13.54, 8.1], [7.151, 8.711, 4.206], [1.176, 12.744, 11.148], [8.745, 1.582, 6.414], [0.99, 4.597, 5.829], [0.966, 7.919, 11.066]], "Se": [[14.415, 9.769, 1.81], [6.216, 9.405, 9.743], [13.895, 8.447, 12.77], [8.762, 6.482, 10.06], [13.288, 5.075, 6.658], [6.407, 6.436, 7.065], [10.398, 13.21, 10.669], [10.678, 9.55, 9.287], [13.837, 7.589, 9.372], [11.422, 9.123, 0.412], [5.927, 9.911, 5.859], [8.342, 3.461, 7.829], [13.861, 3.711, 10.257], [6.018, 12.404, 3.488], [10.873, 1.858, 5.337], [12.712, 12.784, 6.261], [8.512, 10.339, 12.494], [3.004, 8.457, 14.41], [9.196, 14.007, 7.53], [9.639, 1.355, 13.653], [3.596, 2.03, 10.21], [7.989, 4.968, 3.881], [3.505, 0.236, 13.636], [0.265, 5.953, 0.98], [7.173, 3.37, 11.466], [0.8, 2.342, 5.077], [1.766, 3.248, 13.504], [5.265, 7.798, 3.025], [6.399, 0.222, 0.669], [2.395, 12.358, 2.372], [4.999, 11.187, 13.312], [2.242, 6.011, 11.453], [9.67, 13.792, 2.739], [3.373, 12.836, 10.213], [0.213, 0.398, 11.466], [1.794, 14.107, 7.464], [1.074, 11.763, 13.294], [5.775, 6.67, 12.288], [4.274, 2.174, 7.058], [9.543, 5.478, 13.519], [7.77, 8.062, 0.763], [5.653, 13.37, 7.11], [7.328, 11.323, 8.992], [14.133, 11.743, 9.643], [6.02, 4.476, 0.748], [11.383, 12.55, 12.774], [2.618, 9.533, 10.607], [12.917, 12.71, 2.793], [10.833, 6.582, 2.677], [11.432, 2.856, 1.994], [12.765, 0.973, 8.656], [3.596, 2.549, 2.587], [2.18, 5.131, 7.869]], "Te": [[9.229, 2.756, 10.118], [10.439, 7.256, 6.277], [2.632, 11.19, 6.597], [0.61, 0.787, 1.488], [6.735, 1.684, 4.51], [2.222, 6.011, 4.007], [8.936, 10.276, 3.154], [13.103, 2.941, 0.029], [0.0, 8.428, 5.769], [6.89, 14.201, 11.356], [2.496, 8.417, 7.034]]}}, "structure_relaxed_by_dft": {"cubic_cell_side_angstrom": 14.642, "positions_angstrom": {"As": [[0.605, 13.779, 3.467], [9.532, 9.56, 7.581], [1.616, 10.125, 2.838], [2.138, 1.623, 8.089], [11.428, 8.817, 2.802], [13.212, 5.434, 13.92], [1.425, 3.09, 2.842], [0.661, 10.991, 4.905], [12.828, 14.055, 0.475], [6.627, 5.729, 10.53], [4.127, 4.642, 4.577], [7.37, 12.348, 5.637], [4.715, 0.302, 5.458], [9.362, 12.032, 14.438]], "Ge": [[4.74, 13.272, 12.193], [7.416, 14.444, 2.655], [5.744, 5.834, 3.145], [9.775, 7.191, 0.664], [9.685, 11.409, 10.536], [10.844, 0.816, 1.027], [8.124, 6.922, 5.599], [0.478, 8.387, 0.08], [2.264, 1.353, 12.0], [7.013, 6.272, 14.308], [11.546, 14.633, 7.088], [8.214, 14.194, 13.718], [14.617, 5.308, 8.818], [0.314, 4.623, 12.343], [2.934, 10.289, 12.961], [7.82, 8.196, 8.764], [14.328, 13.504, 8.011], [7.341, 8.878, 4.376], [1.333, 12.768, 11.075], [8.57, 1.065, 6.575], [0.858, 4.62, 5.898], [1.016, 7.925, 11.152]], "Se": [[14.289, 10.154, 1.396], [6.456, 9.789, 9.934], [13.952, 8.545, 12.658], [8.778, 6.774, 10.418], [13.344, 5.009, 6.835], [6.481, 6.805, 7.321], [10.806, 13.466, 10.569], [10.964, 9.633, 9.532], [14.198, 7.579, 9.304], [11.395, 8.911, 0.369], [6.382, 10.21, 6.153], [8.041, 3.222, 7.618], [13.879, 3.716, 10.419], [6.238, 12.553, 3.493], [10.766, 1.549, 5.533], [12.79, 12.722, 6.353], [8.936, 10.527, 12.615], [2.851, 8.56, 14.571], [9.593, 14.109, 8.433], [9.703, 1.41, 13.678], [3.544, 1.92, 10.107], [7.813, 5.103, 4.127], [3.551, 0.155, 13.585], [0.128, 6.195, 0.952], [7.116, 3.516, 11.416], [0.624, 2.409, 5.021], [1.723, 3.088, 13.551], [5.291, 8.158, 3.361], [6.426, 0.25, 0.588], [2.357, 12.388, 2.41], [5.074, 11.233, 13.389], [2.149, 5.971, 11.742], [9.72, 13.941, 2.548], [3.556, 12.843, 10.183], [0.278, 0.237, 11.396], [1.96, 13.93, 7.381], [1.173, 11.852, 13.251], [5.57, 6.65, 12.472], [4.269, 2.104, 7.007], [9.21, 5.385, 13.882], [7.664, 8.274, 0.746], [5.882, 13.633, 7.101], [7.734, 11.581, 9.09], [14.473, 11.712, 9.567], [5.586, 4.884, 0.977], [11.65, 12.459, 13.759], [2.758, 9.463, 10.701], [13.028, 13.098, 2.692], [10.679, 6.548, 2.777], [11.509, 2.827, 2.093], [13.198, 0.887, 8.534], [3.804, 2.763, 3.064], [2.152, 4.96, 7.911]], "Te": [[9.044, 2.885, 9.94], [10.517, 7.294, 6.506], [3.254, 10.977, 5.441], [1.318, 0.756, 1.581], [6.84, 1.723, 4.442], [2.012, 6.131, 4.108], [9.156, 10.32, 3.206], [13.438, 3.02, 0.392], [0.152, 8.839, 6.273], [6.964, 14.378, 11.451], [2.802, 8.789, 7.142]]}}, "run_times": ["melt and quench on a learned NEP in LAMMPS, and an anneal on PET-MAD-S 1.6, 6 runs (100 atoms): 775 to 813 s each on 4 vCPUs (AMD EPYC).", "r²SCAN+rVV10 relaxation in VASP, 6 runs (100 atoms): 692 to 1,954 s each on 16 vCPUs (AMD EPYC, Intel Xeon).", "r²SCAN response to a field in VASP, 3 runs (100 atoms): 1,455 to 2,174 s each on 16 vCPUs (AMD EPYC).", "r²SCAN+rVV10 force constants in VASP, 3 runs (100 atoms): 663 to 771 s each on 16 vCPUs (AMD EPYC).", "r²SCAN+rVV10 elastic constants in VASP, 6 runs (100 atoms): 663 to 1,872 s each on 16 vCPUs (AMD EPYC, Intel Xeon).", "HSE06 levels in VASP, 4 runs (100 atoms): 135 to 560 s each on 16 vCPUs (AMD EPYC, Intel Xeon).", "r²SCAN optical spectrum in VASP, 4 runs (100 atoms): 363 to 1,204 s each on 16 vCPUs (AMD EPYC, Intel Xeon).", "r²SCAN response to a field in VASP, with no result: 5,471 s on 16 vCPUs (AMD EPYC)."]}